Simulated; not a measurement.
{"formula": "Er4Ir7Ge6", "space_group": "Im-3m", "property": "Raman spectrum", "method": {"name": "harmonic modes at Γ, from force constants by perturbation theory in r²SCAN", "program": "Our DFT code, with our own scripts for the modes and their symmetries", "known_error": "In our tests on 8 metals, half of 23 measured Raman lines were met within 2.1%, but three were 13 to 15% off."}, "notes": ["Only a few kinds of bond are examined in naming a mode's motion, so it may also stretch others.", "The lines' areas aren't calculated.", "The k-points can move a metal's low modes far: in our tests a denser mesh raised one by half in one metal, and made a large imaginary one real in another.", "Our tests of these vibrations against measurement had no crystal with a partly filled 4f shell in the core.", "The values leave out spin–orbit coupling.", "The remaining notes are on the crystal's structure and ground state.", "Er is calculated as trivalent, with its 4f electrons held in the core, so their moment and levels are left out. Its PAW file is pslibrary's, regenerated with an added f projector that was set by agreement with VASP.", "The ground state's values with spin–orbit coupling are our DFT code's without it, plus the changes that VASP finds in r²SCAN, since our DFT code can't add it with our PAW files that hold 4f electrons in the core."], "caution": "Some of these results are doubtful; see the notes after them.", "values": {"lines_allowed_by_symmetry": 5, "strongest_line_cm-1": null, "strongest_line_percent_of_area": null, "strongest_line_efficiency_1e-9_per_cm_per_sr": null, "total_efficiency_1e-9_per_cm_per_sr": null, "lines": [{"frequency_cm-1": 138, "symmetry": "T2g", "kinetic_energy_and_motion": "Ir 94%"}, {"frequency_cm-1": 145, "symmetry": "Eg", "kinetic_energy_and_motion": "Ir 70%, Ge 30%"}, {"frequency_cm-1": 212, "symmetry": "T2g", "kinetic_energy_and_motion": "Ge 94%; stretches Ir–Ge"}, {"frequency_cm-1": 241, "symmetry": "Eg", "kinetic_energy_and_motion": "Ge 70%, Ir 30%; stretches Ir–Ge"}, {"frequency_cm-1": 243, "symmetry": "A1g", "kinetic_energy_and_motion": "Ge 100%; stretches Ir–Ge"}], "optical_modes_by_where_symmetry_allows_them": {"Raman": "A1g + 2Eg + 2T2g", "infrared": "6T1u", "neither Raman nor infrared": "A2g + A2u + Eu + 2T1g + 3T2u"}}, "structure": {"cell": {"a": 8.308}, "sites": [["Er", "8c", 0.25, 0.25, 0.25], ["Ir", "2a", 0, 0, 0], ["Ir", "12d", 0.25, 0, 0.5], ["Ge", "12e", 0.3181, 0, 0]], "relaxed_in": "r²SCAN", "starting_structure": "a calculated one from the Materials Project"}, "ground_state": {"method": "r²SCAN", "program": "our DFT code", "energy_above_hull_meV_per_atom": 0, "magnetic_order_without_4f_moments": "none"}, "notes_on_the_results": {"notes": ["In r²SCAN the crystal has no gap, so any laser would be in resonance.", "A separate calculation of its harmonic spectrum, by frozen waves, found no imaginary mode at its own wavevectors."]}, "run_times": {"this_property": ["Our DFT code, r²SCAN DFPT Γ-point phonons with their ground state (17 atoms, 7×7×7 k-mesh): 47 min on 16 vCPUs (Intel Xeon)."]}}